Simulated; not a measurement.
{"reaction": "Ru(cod)(CO)3 → Ru(CO)3 + cod", "what": "Loss of cod from tricarbonyl(1,5-cyclooctadiene)ruthenium as a neutral molecule, in the gas", "ligands": {"cod": "1,5-cyclooctadiene", "CO": "carbonyl"}, "about": "Each species is calculated as one uncharged molecule in vacuum, in its lowest form found, whatever its form in a real solid, liquid or vapour. Molecules are chosen to fill series, and some have never been made.", "series": ["Loss of L from Ru(CO)3L as a neutral molecule, in the gas"], "method": {"program": "The DFT code, in Gaussian basis sets, with all electrons and scalar relativity (X2C).", "structures": "Shapes, conformers and spins were searched with the learned potential OrbMol-v2. The lowest few of each spin were then relaxed in PBE0-D3(BJ), which also gave the harmonic vibrations. That used x2c-TZVPPall on C and H, and the energies' basis on other atoms.", "energies": "Single points on those structures, each with a search for lower electronic states, in x2c-TZVPPall (quadruple zeta from K on) with added diffuse functions, and with no counterpoise correction. Open shells are unrestricted, and so is a singlet where that lowers it. Each species has the spin that is lowest in ωB97M-V, which is the main method. ωB97M(2) is a double hybrid. Its second-order term can fail badly for a partly filled d shell, above all in the first row.", "CCSD(T)": "On restricted Hartree–Fock orbitals, in x2c-TZVPPall, plus MP2's change on going to x2c-QZVPPall with added diffuse functions. Hf to Hg instead have cc-pwCVTZ-PP and cc-pwCVQZ-PP, with core potentials. The valence is correlated, with any shells just under it, and the rest is frozen. It isn't extrapolated to a complete basis.", "thermal_terms": "An ideal gas at 1 bar, of rigid rotors with PBE0-D3(BJ)'s unscaled harmonic vibrations. The entropy of modes under about 100 cm⁻¹ is damped by Grimme's formula. Only one conformer counts, so entropies and free energies of floppy molecules are rough. All the methods share these terms, and the spin–orbit shift.", "charges_and_bond_orders": "Intrinsic charges and spin populations come from the DFT code's own form of intrinsic atomic orbitals, and bond orders are Wiberg–Mayer indices in similar orbitals.", "spin_orbit_coupling": "Its shift is that of self-consistent two-component PBE0, in a triple-zeta basis with spin–orbit core potentials on heavy atoms. A light degenerate radical has its first-order lowering instead, and a free F, Cl or Br atom has its hydride's shift plus that lowering (an atom's from the DFT code's built-in PBE atom)."}, "check_against_measurements": "This reaction counts as unchecked, as the check had too few cases like it. On 25 measured binding enthalpies of neutral ligands (mostly CO on transition metals, and amines and ethers on group 13), ωB97M-V is off by a mean of 13 kJ/mol (12%), and misses the marks that were set beforehand.", "check_of_the_search": "Of 139 random reactions that were searched again, with 2.5 times the effort and other random starts, 0 of 263 species and 2 of 32 saddles came out over 4 kJ/mol lower. The largest fall in a barrier was 41 kJ/mol (13%). The reaction enthalpies moved by a mean of 0.1 kJ/mol (0.04%). That leaves out 1 whose repeat hadn't ended.", "products_less_reactants": {"enthalpy_at_298_K_kJ_per_mol": {"ωB97M-V": 242.8, "PBE0-D3(BJ)": 241.9, "r²SCAN-D4": 243.9, "ωB97M(2)": 276.4, "CCSD(T)": 255.9}, "agreement": "The 5 values agree on its sign. They span 35 kJ/mol, or 14% of ωB97M-V's.", "its_parts_kJ_per_mol": {"ωB97M-V electronic energy": 249.3, "spin–orbit shift": -0.1, "PBE0-D3(BJ) zero-point energy": -8.4, "heating to 298 K": 2.0}, "PBE0-D3(BJ)_entropy_at_298_K_J_per_mol_K": 202, "ωB97M-V_Gibbs_energy_at_1_bar_kJ_per_mol": {"298 K": 183, "500 K": 141, "700 K": 99}, "D3(BJ)_dispersion's_part_of_PBE0's_value_kJ_per_mol": 29.2}, "the_broken_bond_in_PBE0-D3(BJ)": {"ligand": "cod", "binds": "by 4 of its 4 possible donor atoms", "distances_Å": {"Ru–C": [2.204, 2.21, 2.313, 2.321]}, "sum_of_those_bonds'_orders": 1.39, "ligand's_intrinsic_charge_e": -0.28, "ligand's_Bader_charge_e": -0.16, "electronic_energy_to_part_the_unrelaxed_fragments_kJ_per_mol": 432, "their_relaxation_afterwards_kJ_per_mol": {"the rest": -72, "the ligand": -110}}, "ceilings_on_the_rate": {"method": "A rough ceiling, as no path was searched: the equilibrium constant, times the rate at which the two products would rejoin if every collision of hard spheres 5 Å across did so, and at most kT/h. A barrier to rejoining, a change of spin or the need to line up makes the real rate lower, perhaps by powers of ten. It's the forward rate alone, in the high-pressure limit, so a small molecule at a reactor's pressure can be far slower, and a surface far faster. The rates aren't checked against measurements, and an error of 10 kJ/mol changes one 8-fold at 300 °C. The methods share their entropies, whose error can be tenfold too, and isn't in the spread.", "200 °C": {"log10_of_the_rate_per_s": {"ωB97M-V": -6.5, "PBE0-D3(BJ)": -6.4, "r²SCAN-D4": -6.6, "ωB97M(2)": -10.2, "CCSD(T)": -7.9}, "spread_across_methods_in_powers_of_ten": 3.8, "in_ωB97M-V": {"set_by": "the products' parting", "ΔH_kJ_per_mol": 241, "log10_of_the_prefactor_of_exp(−ΔH/RT)_per_s": 20.2}}, "300 °C": {"log10_of_the_rate_per_s": {"ωB97M-V": -1.8, "PBE0-D3(BJ)": -1.7, "r²SCAN-D4": -1.9, "ωB97M(2)": -4.9, "CCSD(T)": -3.0}, "spread_across_methods_in_powers_of_ten": 3.1, "in_ωB97M-V": {"set_by": "the products' parting", "ΔH_kJ_per_mol": 240, "log10_of_the_prefactor_of_exp(−ΔH/RT)_per_s": 20.0}}, "400 °C": {"log10_of_the_rate_per_s": {"ωB97M-V": 1.5, "PBE0-D3(BJ)": 1.5, "r²SCAN-D4": 1.4, "ωB97M(2)": -1.2, "CCSD(T)": 0.4}, "spread_across_methods_in_powers_of_ten": 2.7, "in_ωB97M-V": {"set_by": "the products' parting", "ΔH_kJ_per_mol": 238, "log10_of_the_prefactor_of_exp(−ΔH/RT)_per_s": 19.9}}}, "species": [{"species": "Ru(cod)(CO)3", "name": "tricarbonyl(1,5-cyclooctadiene)ruthenium", "formula": "C11H12O3Ru", "spin": "singlet", "spins_tried": ["singlet", "triplet"], "starts_relaxed": {"by the learned potential": 30, "by DFT, until clearly higher": 3}, "in_PBE0-D3(BJ)": {"bonds_to_the_centre": [{"ligand": "cod", "count": 1, "binds": "by 4 of its 4 possible donor atoms", "distances_Å": {"Ru–C": [2.204, 2.21, 2.313, 2.321]}, "sum_of_those_bonds'_orders": 1.39, "ligand's_intrinsic_charge_e": -0.28}, {"ligand": "CO", "count": 1, "distances_Å": {"Ru–C": 1.875}, "bond_order": 0.99, "relaxed_force_constant_N_per_m": 311, "ligand's_intrinsic_charge_e": -0.05}, {"ligand": "CO", "count": 2, "distances_Å": {"Ru–C": 1.922}, "bond_order": 0.82, "relaxed_force_constant_N_per_m": 249, "ligand's_intrinsic_charge_e": -0.14}], "angles_degrees": {"C–Ru–C": [92, 106], "C–Ru–cod": [115, 117, 130]}, "centre's_charge_e": {"intrinsic": 0.61, "Bader": 0.71}, "dipole_moment_D": 3.55, "highest_filled_level_eV": -6.11, "orbital_gap_eV": 5.32, "zero_point_energy_kJ_per_mol": 548.0, "entropy_at_298_K_J_per_mol_K": 512, "strongest_harmonic_infrared_bands_[cm⁻¹,km/mol]": [[532, 70], [609, 73], [2069, 1070], [2083, 737], [2141, 834]], "atoms_Å": "Ru 0.000 0.000 0.000; C 1.477 -2.650 -0.892; C 0.610 -2.248 -2.081; C -0.602 -1.439 -1.707; C -1.441 -1.703 -0.641; C -1.320 -2.921 0.245; C -0.509 -2.675 1.511; C 0.588 -1.660 1.325; C 1.486 -1.620 0.225; H 1.162 -3.616 -0.491; H 2.500 -2.800 -1.241; H 0.290 -3.128 -2.655; H 1.209 -1.644 -2.766; H -1.007 -0.820 -2.500; H -2.422 -1.243 -0.682; H -2.326 -3.251 0.512; H -0.886 -3.733 -0.341; H -0.097 -3.621 1.892; H -1.177 -2.301 2.290; H 0.980 -1.289 2.267; H 2.466 -1.208 0.439; C 1.030 1.075 1.140; O 1.685 1.685 1.846; C 0.504 1.021 -1.548; O 0.810 1.643 -2.456; C -1.629 0.780 0.646; O -2.599 1.244 1.033"}}, {"species": "Ru(CO)3", "name": "tricarbonylruthenium", "formula": "C3O3Ru", "spin": "singlet", "spins_tried": ["singlet", "triplet"], "electronic_energies_of_other_low_spins_over_this_one_kJ_per_mol": {"triplet": {"ωB97M-V": 30.9, "PBE0-D3(BJ)": 32.8, "r²SCAN-D4": 33.7, "ωB97M(2)": 52.9}}, "starts_relaxed": {"by the learned potential": 22, "by DFT, until clearly higher": 11}, "in_PBE0-D3(BJ)": {"bonds_to_the_centre": [{"ligand": "CO", "count": 2, "distances_Å": {"Ru–C": 1.918}, "bond_order": 0.94, "relaxed_force_constant_N_per_m": 229, "ligand's_intrinsic_charge_e": -0.09}, {"ligand": "CO", "count": 1, "distances_Å": {"Ru–C": 1.799}, "bond_order": 1.38, "relaxed_force_constant_N_per_m": 426, "ligand's_intrinsic_charge_e": 0.01}], "angles_degrees": {"C–Ru–C": [88, 147]}, "centre's_charge_e": {"intrinsic": 0.17, "Bader": 0.53}, "dipole_moment_D": 2.65, "highest_filled_level_eV": -6.51, "orbital_gap_eV": 3.43, "zero_point_energy_kJ_per_mol": 64.8, "entropy_at_298_K_J_per_mol_K": 365, "strongest_harmonic_infrared_bands_[cm⁻¹,km/mol]": [[410, 68], [611, 17], [625, 27], [2071, 2763], [2164, 154]], "atoms_Å": "Ru 0.000 0.000 0.000; C -0.843 -0.932 -1.448; O -1.187 -1.608 -2.300; C 1.559 0.213 1.095; O 2.551 0.173 1.658; C -0.520 -1.333 1.091; O -0.866 -2.169 1.794"}}, {"species": "cod", "name": "1,5-cyclooctadiene", "formula": "C8H12", "smiles": "C1=C\\CC/C=C\\CC/1", "spin": "singlet"}], "run_times": ["search over shapes, conformers and spins, with the learned potential OrbMol-v2, 3 runs (7 to 27 atoms): 30 to 188 s each on 4 vCPUs (AMD EPYC, Intel Xeon).", "PBE0-D3(BJ) relaxations and vibrations, in the DFT code (27 atoms): 529 s on 16 vCPUs (AMD EPYC).", "single points in four functionals, with PBE0's charges and bond orders, in the DFT code (27 atoms): 270 s on 16 vCPUs (AMD EPYC).", "PBE0-D3(BJ) relaxations and vibrations, in the DFT code (7 atoms): 2,906 s on 4 vCPUs (AMD EPYC).", "single points in four functionals, with PBE0's charges and bond orders, in the DFT code, 2 runs (7 atoms): 91 to 170 s each on 4 vCPUs (AMD EPYC).", "PBE0-D3(BJ) relaxations and vibrations, in the DFT code (20 atoms): 44 s on 8 vCPUs (AMD EPYC).", "single points in four functionals, with PBE0's charges and bond orders, in the DFT code (20 atoms): 51 s on 8 vCPUs (AMD EPYC).", "PBE0 single points without and with spin–orbit coupling, in the DFT code, 2 runs (20 to 27 atoms): 7 to 53 s each on 8 vCPUs (AMD EPYC).", "CCSD(T) in a triple-zeta basis, and MP2 in a quadruple-zeta one, in the DFT code (27 atoms): 88 s on one H200.", "PBE0 single points without and with spin–orbit coupling, in the DFT code (7 atoms): 11 s on 4 vCPUs (AMD EPYC).", "CCSD(T) in a triple-zeta basis, and MP2 in a quadruple-zeta one, in the DFT code, 2 runs (7 to 20 atoms): 45 to 336 s each on 16 vCPUs (AMD EPYC).", "PBE0-D3(BJ) single points of the two unrelaxed fragments, in the DFT code (7 atoms): 27 s on 8 vCPUs (AMD EPYC)."]}